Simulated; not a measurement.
{"formula": "LaPdAs", "space_group": "P6_3/mmc", "property": "surface energy and work function", "of": {"face": "(1 0 -1 2)", "termination": "PdAs, with 2 La at 0.46 Å beneath it as cut"}, "method": {"name": "r²SCAN on a slab", "program": "dft", "known_error": "In our r²SCAN tests, work functions were 0.2 eV too low on average and up to 0.7 (37 faces of 16 crystals), and five elements' mean surface energies within 21% of measurement; compounds' are untested."}, "notes": ["The surface stress is rough: in our test on one face of a metal, it went from 0.8 to 1.9 N/m with the mesh and the thickness.", "The cut breaks 12.3 La–As (3.24 Å), 12.3 La–Pd (3.24 Å), 4.1 La–La (4.00 Å) and 4.1 Pd–As (2.54 Å) bonds per nm², for the two new faces together.", "The slab is bare and stoichiometric. A learned potential (PET-OMat) chose its cut and starting positions, from which r²SCAN relaxed it. A reconstruction may have been missed, and no other thickness was tried."], "structure": {"cell": {"a": 4.407, "c": 8.007}, "sites": [["La", "2a", 0, 0, 0], ["Pd", "2c", "1/3", "2/3", 0.25], ["As", "2d", "1/3", "2/3", 0.75]], "relaxed_in": "r²SCAN", "starting_structure": "a calculated one from the Materials Project", "slab": {"atoms": 30, "thickness_A": 13.8, "surface_cell": {"a": 4.41, "b": 11.06, "gamma": 90.0}}}, "values": {"surface_energy_J_per_m2": 0.99, "work_function_eV": 3.3, "tensile_surface_stress_averaged_over_directions_N_per_m": 0.8, "outer_atoms_move_out_from_slab_middle_A": {"Pd": -0.32, "As": -0.16}}, "ground_state": {"method": "r²SCAN", "program": "dft", "energy_above_hull_meV_per_atom": 0, "magnetic_order": "none"}, "run_times": {"this_property": ["The learned potential PET-OMat, first guess at the structure, which DFT may not use (6 atoms): 9 s on 4 vCPUs (AMD EPYC).", "The learned potential PET-OMat, screening and relaxations of candidate slabs, 3 runs (at most 112 atoms): from 21 s (1 face) to 2.8 min (13 faces) on 16 vCPUs, summing to 4.1 min.", "r²SCAN relaxation in a fixed cell, 4 runs (cell with vacuum): from 54 s (24 atoms, 45 k-points, 6 steps) to 3.2 min (48 atoms, 25 k-points, 6 steps) on 16 vCPUs (AMD EPYC), summing to 7.2 min.", "r²SCAN single point, 6 runs: from 27 s (12 atoms, 936 k-points) to 2.8 min (48 atoms, 49 k-points, cell with vacuum) on 16 vCPUs (AMD EPYC), summing to 7.0 min.", "r²SCAN single point, 2 runs (6 atoms): 66 s (1,547 k-points) and 1.8 min (1,560 k-points) on 4 vCPUs (AMD EPYC).", "r²SCAN single point with band energies, 2 runs (cell with vacuum): 2.0 min (24 atoms, 91 k-points, bands at 26 k-points) and 2.5 min (48 atoms, 49 k-points, bands at 16 k-points) on 16 vCPUs (AMD EPYC).", "Together these used 6.3 vCPU-hours.", "These runs were for 4 cuts of its faces together."]}}